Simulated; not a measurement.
{"formula": "DyErO2S", "space_group": "P3m1", "property": "relaxed structure and formation energy", "method": {"name": "r²SCAN", "program": "our DFT code", "known_error": "On compounds of trivalent lanthanides with 4f in the core in our tests, it missed measured volumes by 1.5% and five formation enthalpies by 0.1 eV per atom on average. Its competing phases and elements may have used any of our builds. Put on one zero, their energies agreed within 0.13 meV per atom in nine of ten, but about one magnetic run in fifty ended in another state."}, "notes": ["A learned potential took the relaxation's first steps, and DFT finished it. No distortion of lower symmetry was looked for, except any that an order of spins or orbitals brings, so the crystal may be unstable against one.", "The hull is built from a list of measured and predicted phases of these elements, in the same method. Most of those were relaxed by a learned potential and then loosely by DFT, which in a few left the potential's cell as it was.", "A label such as O1 counts that element's sites, in the structure's order.", "Our list of phases has no other structure of this formula, so none was compared.", "Dy and Er are calculated as trivalent, with their 4f electrons held in the core, so those moments and levels are left out. Their PAW files are pslibrary's, regenerated with an added f projector that was set by agreement with VASP.", "Holding 4f in the core leaves false steps in formation energy from one lanthanide to the next. In our tests against measurement, and relative to La₂O₃, the sesquioxides in plain r²SCAN are bound too weakly by 0.4 eV for each Pr, 0.25 for Nd and 0.1 for Sm, and too strongly by up to 0.1 for Tb to Er and 0.2 for Tm. Gd's and Lu's, with 4f in the valence, are 0.15 and 0.2 too weak on that scale. The steps are smaller in alloys. The energy above the hull mostly cancels these steps. A frozen 4f shell overstates the lanthanides' contraction. In our r²SCAN tests against measured cells, insulators' volumes were typically 2% too large with Pr or Nd and 1 to 2% too small with Dy to Tm, against 0.5% too large with Y, La or Lu.", "The gap in r²SCAN is usually too narrow, but the 4f levels that are left out, above all Pr's and Tb's, can really lie inside a wide gap, and make the real one narrower still."], "values": {"formation_energy_eV_per_atom": -3.571, "energy_above_hull_meV_per_atom": 1, "band_gap_eV": 3.41, "gap_is_direct": false, "least_direct_gap_eV": 3.69, "density_g_per_cm3": 8.14, "volume_Å3_per_atom": 16.07, "magnetic_order_without_4f_moments": "none", "dimensions_of_bonding": 3, "is_polar": true, "nearest_neighbours_Å": {"Er–O": 2.24, "Dy–O": 2.25, "Er–S": 2.85}, "neighbours": {"Dy": "4 O (3 at 2.25 and 1 at 2.28 Å) and 3 S at 2.86 Å", "Er": "4 O (3 at 2.24 and 1 at 2.25 Å) and 3 S at 2.85 Å", "O1": "3 Er at 2.24 Å and 1 Dy at 2.28 Å", "O2": "1 Er at 2.25 Å and 3 Dy at 2.25 Å", "S": "3 Er at 2.85 Å and 3 Dy at 2.86 Å"}, "shortest_distances_of_other_pairs_Å": {"Dy–Er": 3.58, "Dy–Dy": 3.76, "Er–Er": 3.76}, "lowest_mixture_of_other_formulas": [{"formula": "Dy2O2S", "space_group": "P-3m1", "share_of_atoms": 0.5, "formation_energy_eV_per_atom": -3.559, "structure_is_from": "the Materials Project"}, {"formula": "Er2O2S", "space_group": "P-3m1", "share_of_atoms": 0.5, "formation_energy_eV_per_atom": -3.585, "structure_is_from": "the Materials Project"}], "energy_above_that_mixture_meV_per_atom": 1}, "structure": {"cell": {"a": 3.763, "c": 6.553}, "sites": [["Dy", "1a", 0, 0, 0], ["Er", "1b", "1/3", "2/3", 0.4333], ["O", "1a", 0, 0, 0.3481], ["O", "1b", "1/3", "2/3", 0.0903], ["S", "1c", "2/3", "1/3", 0.715]], "relaxed_in": "r²SCAN", "before_relaxation": {"source": "a calculated one from the Open Quantum Materials Database", "space_group": "P3m1", "cell": {"a": 3.768, "c": 6.548}, "sites": [["Dy", "1a", 0, 0, 0], ["Er", "1b", "1/3", "2/3", 0.4352], ["O", "1a", 0, 0, 0.3495], ["O", "1b", "1/3", "2/3", 0.0903], ["S", "1c", "2/3", "1/3", 0.7163]]}}, "notes_on_the_results": {"notes": ["Through its 4 O and 3 S, Dy shares edges with 6 Dy and 6 Er, and corners with 3 Er. Through its 4 O and 3 S, Er shares edges with 6 Dy and 6 Er, and corners with 3 Dy.", "The formation energy is relative to hcp Dy (taken without spin, though weak 5d moments would lower that metal by about 20 meV per atom in r²SCAN with 4f frozen), hcp Er (taken without spin, though weak 5d moments would lower that metal by about 20 meV per atom in r²SCAN with 4f frozen), O₂ molecules and orthorhombic S₈.", "No moments survive from a start with parallel spins.", "The band gap is indirect, from A to K. The least direct gap lies at Γ."]}, "run_times": {"relaxation_and_ground_state": ["The learned potential PET-OMat, first guess at the structure, which DFT may not use (5 atoms): 10 s on 4 vCPUs (Intel Xeon).", "Our DFT code, r²SCAN single point, 2 runs (5 atoms): 3 s (144 k-points, spin-polarised) and 4 s (576 k-points) on 4 vCPUs (AMD EPYC).", "Our DFT code, r²SCAN relaxation (5 atoms, 144 k-points, 6 steps): 5 s on 4 vCPUs (AMD EPYC).", "Our DFT code, r²SCAN single point with band energies, 3 runs (5 atoms, 144 k-points): from 3 s (bands at 29 k-points) to 11 s (bands at 126 k-points) on 4 vCPUs (AMD EPYC), summing to 19 s.", "Together these used 2.7 vCPU-minutes."]}}